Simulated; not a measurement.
{"formula": "Ti6FeZn2", "space_group": "P-62m", "property": "a calculation that gave no result", "of": {"calculation": "the spins' linear response", "settings": {"transition": "Néel", "functional": "r2SCAN"}}, "method": {"name": "the spins' linear response, for the crystal as relaxed in r²SCAN", "program": "dft"}, "notes": ["The remaining notes are on the crystal's structure and ground state.", "r²SCAN puts the magnetic metals Cr, Fe and Co too low in energy beside many of their compounds, so one that has been made can seem unstable, most of all where that element is among its competing phases.", "r²SCAN can give a metal moments that are too large, or that the real one lacks, and can choose the wrong order."], "structure": {"cell": {"a": 7.357, "c": 3.04}, "sites": [["Ti", "3f", 0.3898, 0, 0], ["Ti", "3g", 0.747, 0, 0.5], ["Fe", "1a", 0, 0, 0], ["Zn", "2d", "1/3", "2/3", 0.5]], "relaxed_in": "r²SCAN", "starting_structure": "a calculated one from the Alexandria database"}, "ground_state": {"method": "r²SCAN", "program": "dft", "energy_above_hull_meV_per_atom": 83, "magnetic_order": "antiferromagnetic"}, "notes_on_the_results": {"notes": ["The calculation in r²SCAN gave no ordering temperature. The response couldn't be completed, as happens where a moment dies on the finer mesh or the state is unstable, so there are no values."]}, "run_times": {"this_calculation": ["r²SCAN single point (18 atoms, 60 k-points, spin-polarised, light settings): 40 s on 4 vCPUs (Intel Xeon).", "r²SCAN single point with exchange couplings, stopped by an error (18 atoms, 320 k-points, spin-polarised): 6.5 min on 16 vCPUs (AMD EPYC).", "Together these used 1.8 vCPU-hours."]}}